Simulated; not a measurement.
{"formula": "Hf3TaMn4", "space_group": "P4/mmm", "property": "relaxed structure and formation energy", "method": {"name": "r²SCAN", "program": "our DFT code", "known_error": "On magnetic metals in our tests, it missed measured formation enthalpies by 0.08 eV per atom and volumes by 2% on average. Its competing phases and elements may have used any of our builds. Put on one zero, their energies agreed within 0.13 meV per atom in nine of ten, but about one magnetic run in fifty ended in another state."}, "notes": ["A learned potential took the relaxation's first steps, and DFT finished it. No distortion of lower symmetry was looked for, except any that an order of spins or orbitals brings, so the crystal may be unstable against one.", "The values with spin–orbit coupling rest on a further run, with no atom moved and the spins started along c. All the others leave it out. In our tests on six compounds, our DFT code and VASP differed by 0.01 eV per atom on average in the coupling's effect on the formation energy.", "The hull is built from a list of measured and predicted phases of these elements, in the same method. Most of those were relaxed by a learned potential and then loosely by DFT, which in a few left the potential's cell as it was.", "In our tests the cohesive energies of 22 transition metals missed by 0.4 eV per atom on average, and a compound carries its elements' errors in proportion.", "The states at the Fermi level are averaged over about 0.1 eV.", "A label such as Hf1 counts that element's sites, in the structure's order.", "The formation energy is relative to hcp Hf, bcc Ta and antiferromagnetic δ-Mn (lower in r²SCAN than its usual form).", "Our list of phases has no other structure of this formula, so none was compared.", "r²SCAN can give a metal moments that are too large, or that the real one lacks, and can choose the wrong order.", "r²SCAN's large moments on Mn made several metals' volumes over 5% too large in our tests."], "structure": {"cell": {"a": 3.108, "c": 13.512}, "sites": [["Hf", "1a", 0, 0, 0], ["Hf", "2g", 0, 0, 0.2733], ["Ta", "1b", 0, 0, 0.5], ["Mn", "2h", 0.5, 0.5, 0.1397], ["Mn", "2h", 0.5, 0.5, 0.3895]], "relaxed_in": "r²SCAN", "before_relaxation": {"source": "a calculated one from the Alexandria database", "space_group": "P4/mmm", "cell": {"a": 3.133, "c": 12.593}, "sites": [["Hf", "1a", 0, 0, 0], ["Hf", "2g", 0, 0, 0.2532], ["Ta", "1b", 0, 0, 0.5], ["Mn", "2h", 0.5, 0.5, 0.1269], ["Mn", "2h", 0.5, 0.5, 0.3826]]}}, "values": {"formation_energy_eV_per_atom": -0.023, "energy_above_hull_meV_per_atom": 122, "cohesive_energy_eV_per_atom": 5.02, "band_gap_eV": 0.0, "states_at_fermi_level_per_eV_per_atom": 0.75, "unenhanced_sommerfeld_coefficient_mJ_per_K2_per_mol_of_atoms": 1.77, "density_g_per_cm3": 11.91, "volume_Å3_per_atom": 16.32, "magnetic_order": "ferromagnetic", "kind_of_order_is_decided_in_this_method": true, "net_moment_μB_per_formula_unit": 5.37, "formation_energy_with_spin_orbit_eV_per_atom": -0.034, "band_gap_with_spin_orbit_eV": 0.0, "states_at_fermi_level_with_spin_orbit_per_eV_per_atom": 0.76, "dimensions_of_bonding": 3, "is_polar": false, "nearest_neighbours_Å": {"Ta–Mn": 2.66, "Hf–Mn": 2.7}, "neighbours": {"Hf1": "8 Mn at 2.90 Å and 4 Hf at 3.11 Å [cuboctahedron]", "Hf2": "8 Mn (4 at 2.70 and 4 at 2.84 Å), 1 Ta at 3.06 Å and 4 Hf at 3.11 Å", "Ta": "8 Mn at 2.66 Å, 2 Hf at 3.06 Å and 4 Ta at 3.11 Å", "Mn1": "8 Hf (4 at 2.84 and 4 at 2.90 Å) and 4 Mn at 3.11 Å", "Mn2": "4 Ta at 2.66 Å, 4 Hf at 2.70 Å and 5 Mn (1 at 2.99 and 4 at 3.11 Å)"}, "lowest_mixture_of_other_formulas": [{"formula": "HfMn2", "space_group": "P6_3/mmc", "share_of_atoms": 0.75, "formation_energy_eV_per_atom": -0.192, "structure_is_from": "the Materials Project"}, {"formula": "Ta", "space_group": "P-42_1m", "share_of_atoms": 0.125, "formation_energy_eV_per_atom": -0.01, "lies_below_the_elements_reference": true, "structure_is_from": "the Materials Project"}, {"formula": "Hf", "share_of_atoms": 0.125}], "energy_above_that_mixture_meV_per_atom": 122}, "run_times": {"relaxation_and_ground_state": ["The learned potential PET-OMat, first guess at the structure, which DFT may not use (8 atoms): 9 s on 4 vCPUs (Intel Xeon).", "Our DFT code, r²SCAN single point, 31 runs: from 10 s (8 atoms, 256 k-points, light settings) to 2.0 min (8 atoms, 784 k-points, spin-polarised) on 4 vCPUs (Intel Xeon), summing to 26 min.", "Our DFT code, r²SCAN single point, 10 runs (16 atoms, spin-polarised): from 10 s to 60 s (both of those: 128 k-points, light settings) on 16 vCPUs, summing to 4.1 min.", "Our DFT code, r²SCAN relaxation, 9 runs (spin-polarised): from 8 s (8 atoms, 288 k-points, 6 steps) to 86 s (16 atoms, 144 k-points, 6 steps) on 16 vCPUs, summing to 5.9 min.", "Our DFT code, r²SCAN single point, 6 runs (spin-polarised, light settings): from 34 s to 5.9 min (both of those: 8 atoms, 256 k-points) on 4 vCPUs (Intel Xeon), summing to 10 min.", "Our DFT code, r²SCAN single point with band energies (8 atoms, 676 k-points, bands at 175 k-points, spin-polarised): 11 s on 16 vCPUs (AMD EPYC).", "Our DFT code, r²SCAN single point with density of states (8 atoms, 200 k-points, 1,600-point k-mesh for the density of states, spin-polarised): 16 s on 16 vCPUs (Intel Xeon).", "Our DFT code, r²SCAN+SOC single point with density of states (8 atoms, 200 k-points, 1,600-point k-mesh for the density of states): 20 s on 16 vCPUs (AMD EPYC).", "Together these used 5.3 vCPU-hours."]}}